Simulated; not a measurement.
{"formula": "Nb5Ru4Si4", "space_group": "I4/m", "property": "vacancy", "of": {"defect": "Ru vacancy", "charge": 0}, "method": {"name": "r²SCAN supercell, relaxed in a fixed cell", "program": "dft", "known_error": "In 25 pure metals the vacancy's energy was 0.3 eV from the measured one on average and up to 1.1 eV off; no alloy or metallic compound was checked, and of magnetic compounds only two oxides, whose O vacancies were 0.3 and 0.9 eV too high."}, "notes": ["It is in a supercell of 65 atoms that repeats every 10.3 Å.", "In the compound the chemical potential of Ru is at most its element's, and wherever it is lower, the vacancy costs less by as much."], "values": {"formation_energy_with_its_atom_put_in_its_element_eV": 2.3, "the_same_with_no_atom_moved_eV": 2.67, "element_as": "hcp Ru (space group P6_3/mmc)", "change_of_net_moment_muB": 0.0}, "structure": {"cell": {"a": 10.299, "c": 3.699}, "sites": [["Nb", "2a", 0, 0, 0], ["Nb", "8h", 0.2996, 0.375, 0], ["Ru", "8h", 0.1028, 0.5785, 0], ["Si", "8h", 0.0613, 0.2488, 0]], "relaxed_in": "r²SCAN", "starting_structure": "a calculated one from the Alexandria database"}, "ground_state": {"method": "r²SCAN", "program": "dft", "energy_above_hull_meV_per_atom": 56, "magnetic_order": "none"}, "notes_on_the_results": {"notes": ["Relaxing moves the nearest atoms: 3 Si by 0.03 to 0.14 Å inwards; 5 Ru by between 0.09 Å inwards and 0.21 Å outwards.", "A learned potential (PET-OMat) gave DFT its first guess, and found no other low minimum by pushing the atoms around this vacancy."]}, "run_times": {"this_property": ["The learned potential PET-OMat, relaxations of a supercell with a vacancy (64 atoms, 1 defect position): 31 s on 16 vCPUs (AMD EPYC).", "r²SCAN relaxation in a fixed cell, 2 runs (16 k-points): 73 s (65 atoms, 5 steps) and 2.3 min (64 atoms, 7 steps) on 16 vCPUs (Intel Xeon).", "r²SCAN single point, 5 runs: from 30 s (64 atoms, 16 k-points) to 6.1 min (64 atoms, 144 k-points) on 16 vCPUs (Intel Xeon), summing to 13 min.", "r²SCAN single point (13 atoms, 80 k-points): 9 s on 4 vCPUs (Intel Xeon).", "Together these used 4.4 vCPU-hours.", "Its runs, timed or not, include those on the perfect crystal, but not any shared ones behind its element's energy."]}}